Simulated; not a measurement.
{"formula": "C13H17NOS", "space_group": "P-1", "property": "relaxed structure and formation energy", "method": {"name": "r²SCAN+rVV10", "program": "dft", "known_error": "On molecular and organic crystals with hydrogen in our tests, none with a Hubbard U, it put 14 formation energies 0.1 eV per atom below their measured enthalpies, and made volumes 5% too small, on average. Its competing phases and elements may have used any of our builds. Put on one zero, their energies agreed within 0.13 meV per atom in nine of ten, but about one magnetic run in fifty ended in another state."}, "notes": ["DFT took every step of the relaxation. No distortion of lower symmetry was looked for, except any that an order of spins or orbitals brings, so the crystal may be unstable against one.", "The hull is built from a list of measured and predicted phases of these elements, in the same method. Most of those were relaxed by a learned potential and then loosely by DFT, which in a few left the potential's cell as it was.", "The formation energy leaves out zero-point energy, which matters with so much hydrogen.", "The cohesive energy is relative to free atoms, and not to free molecules.", "An organic compound can lie far above the hull and still keep, since its bonds change only over high barriers.", "The groups are judged by their atoms' distances, and leave out bonds to metals.", "A label such as C1 counts that element's sites, in the structure's order.", "The formation energy is relative to graphite, H₂ molecules, O₂ molecules, N₂ molecules and orthorhombic S₈.", "Our list of phases has no other structure of this formula, so none was compared.", "In a crystal of molecules, the gap in r²SCAN+rVV10 was typically 35 to 45% narrower than by G₀W₀ in our tests."], "values": {"formation_energy_eV_per_atom": -0.113, "energy_above_hull_meV_per_atom": 155, "cohesive_energy_eV_per_atom": 4.68, "band_gap_eV": 3.09, "gap_is_direct": false, "least_direct_gap_eV": 3.26, "density_g_per_cm3": 1.33, "volume_Å3_per_atom": 8.9, "magnetic_order": "none", "covalent_groups_of_non_metals_per_formula_unit": {"C13H17NOS": 1}, "dimensions_of_bonding": 0, "is_polar": false, "nearest_neighbours_Å": {"C–H": 1.08, "C–N": 1.33, "C–C": 1.39, "C–O": 1.42, "C–S": 1.68}, "neighbours": {"C1, C2, C12 and C13": "1 H at 1.08 to 1.09 Å and 2 C at 1.39 to 1.40 Å (C–C–C 121°)", "C3": "2 H at 1.09 and 1.10 Å (106° apart) and 2 C at 1.51 Å (C–C–C 115°)", "C4": "1 N at 1.33 Å, 1 C at 1.51 Å and 1 S at 1.68 Å", "C5 and C10": "3 C at 1.39 to 1.51 Å", "C6 and C9": "2 H at 1.09 to 1.10 Å (109 to 110° apart), 1 N at 1.46 to 1.47 Å and 1 C at 1.52 to 1.53 Å (N–C–C 109°)", "C7 and C8": "2 H at 1.09 to 1.10 Å (109° apart), 1 O at 1.42 Å and 1 C at 1.52 to 1.53 Å (O–C–C 111°)", "C11": "3 H (2 at 1.09 and 1 at 1.10 Å) and 1 C at 1.50 Å", "H1, H2, H3, H4, H5, H6, H7, H8, H9, H10, H11, H12, H13, H14, H15, H16 and H17": "1 C at 1.08 to 1.10 Å", "O": "2 C at 1.42 Å (111° apart)", "N": "3 C (1 at 1.33, 1 at 1.46 and 1 at 1.47 Å)", "S": "1 C at 1.68 Å"}, "lowest_mixture_of_other_formulas": [{"formula": "CH4", "space_group": "I-43m", "share_of_atoms": 0.417, "formation_energy_eV_per_atom": -0.258, "structure_is_from": "the Materials Project"}, {"formula": "C", "share_of_atoms": 0.311}, {"formula": "(NH4)2S", "space_group": "Fm-3m", "share_of_atoms": 0.125, "formation_energy_eV_per_atom": -0.377, "structure_is_from": "OQMD"}, {"formula": "H2O", "space_group": "R-3", "share_of_atoms": 0.091, "formation_energy_eV_per_atom": -1.067, "structure_is_from": "the Materials Project"}, {"formula": "(NH4)2S5", "space_group": "P2_1/c", "share_of_atoms": 0.057, "formation_energy_eV_per_atom": -0.3, "structure_is_from": "the Materials Project"}], "energy_above_that_mixture_meV_per_atom": 155}, "structure": {"cell": {"a": 6.035, "b": 7.478, "c": 13.488, "alpha": 98.7, "beta": 91.42, "gamma": 102.16}, "sites": [["C", "2i", 0.0278, 0.3437, 0.1221], ["C", "2i", 0.0326, 0.7663, 0.9714], ["C", "2i", 0.0606, 0.429, 0.7315], ["C", "2i", 0.0994, 0.5124, 0.3384], ["C", "2i", 0.1215, 0.5567, 0.8309], ["C", "2i", 0.1547, 0.2875, 0.4473], ["C", "2i", 0.1638, 0.0942, 0.3961], ["C", "2i", 0.1974, 0.9441, 0.6831], ["C", "2i", 0.2137, 0.7488, 0.6362], ["C", "2i", 0.2436, 0.7815, 0.0202], ["C", "2i", 0.31, 0.8997, 0.121], ["C", "2i", 0.3326, 0.5708, 0.8796], ["C", "2i", 0.3925, 0.6815, 0.9725], ["H", "2i", 0.0197, 0.7096, 0.2558], ["H", "2i", 0.0733, 0.2769, 0.5183], ["H", "2i", 0.0862, 0.1574, 0.9929], ["H", "2i", 0.1294, 0.9405, 0.7579], ["H", "2i", 0.1776, 0.9729, 0.1458], ["H", "2i", 0.1931, 0.3519, 0.1583], ["H", "2i", 0.2167, 0.4154, 0.6942], ["H", "2i", 0.2466, 0.1014, 0.3245], ["H", "2i", 0.2582, 0.028, 0.4442], ["H", "2i", 0.2912, 0.7517, 0.5636], ["H", "2i", 0.3166, 0.6918, 0.6851], ["H", "2i", 0.3232, 0.3771, 0.4612], ["H", "2i", 0.3394, 0.8157, 0.1779], ["H", "2i", 0.3651, 0.0365, 0.6906], ["H", "2i", 0.4428, 0.3107, 0.9911], ["H", "2i", 0.45, 0.4929, 0.8438], ["H", "2i", 0.4667, 0.0034, 0.1186], ["O", "2i", 0.0584, 0.0195, 0.6217], ["N", "2i", 0.0161, 0.3671, 0.383], ["S", "2i", 0.3708, 0.6314, 0.3565]], "relaxed_in": "r²SCAN+rVV10", "before_relaxation": {"source": "a measured one from the Crystallography Open Database", "space_group": "P1", "cell": {"a": 6.208, "b": 7.732, "c": 14, "alpha": 100.6, "beta": 91.28, "gamma": 104.16}, "sites": [["C", "1a", 0, 0, 0], ["C", "1a", 0.0005, 0.1846, 0.0479], ["C", "1a", 0.0604, 0.8624, 0.2878], ["C", "1a", 0.0642, 0.6735, 0.2427], ["C", "1a", 0.0925, 0.6738, 0.6162], ["C", "1a", 0.1509, 0.7817, 0.7187], ["C", "1a", 0.1733, 0.4796, 0.4775], ["C", "1a", 0.233, 0.5845, 0.5671], ["C", "1a", 0.4701, 0.2275, 0.6385], ["C", "1a", 0.5222, 0.3269, 0.7352], ["C", "1a", 0.5441, 0.0205, 0.4887], ["C", "1a", 0.6102, 0.1348, 0.5907], ["C", "1a", 0.6373, 0.1446, 0.9656], ["C", "1a", 0.6498, 0.9529, 0.9219], ["C", "1a", 0.6966, 0.6232, 0.1638], ["C", "1a", 0.699, 0.8173, 0.2132], ["C", "1a", 0.7284, 0.3441, 0.7815], ["C", "1a", 0.7585, 0.4074, 0.2623], ["C", "1a", 0.7808, 0.4572, 0.8798], ["C", "1a", 0.813, 0.1538, 0.6414], ["C", "1a", 0.8315, 0.5527, 0.4731], ["C", "1a", 0.8665, 0.2466, 0.7324], ["C", "1a", 0.8932, 0.6621, 0.5697], ["C", "1a", 0.9084, 0.3472, 0.3238], ["C", "1a", 0.9503, 0.4064, 0.9474], ["C", "1a", 0.9752, 0.469, 0.427], ["H", "1a", 0.007, 0.8646, 0.3525], ["H", "1a", 0.0299, 0.8324, 0.7405], ["H", "1a", 0.0428, 0.343, 0.2904], ["H", "1a", 0.0675, 0.0037, 0.9384], ["H", "1a", 0.0892, 0.9506, 0.0404], ["H", "1a", 0.1361, 0.6741, 0.1819], ["H", "1a", 0.1503, 0.6268, 0.2858], ["H", "1a", 0.1517, 0.2607, 0.0577], ["H", "1a", 0.1772, 0.7032, 0.761], ["H", "1a", 0.2103, 0.9407, 0.2941], ["H", "1a", 0.2686, 0.4123, 0.4489], ["H", "1a", 0.2827, 0.878, 0.7198], ["H", "1a", 0.3359, 0.225, 0.6065], ["H", "1a", 0.3735, 0.596, 0.596], ["H", "1a", 0.3964, 0.0233, 0.4688], ["H", "1a", 0.4186, 0.3805, 0.7676], ["H", "1a", 0.5003, 0.8739, 0.9104], ["H", "1a", 0.5453, 0.5473, 0.1559], ["H", "1a", 0.5484, 0.8973, 0.489], ["H", "1a", 0.5552, 0.1902, 0.9204], ["H", "1a", 0.5612, 0.1451, 0.0254], ["H", "1a", 0.6124, 0.8677, 0.1722], ["H", "1a", 0.6307, 0.8155, 0.2747], ["H", "1a", 0.643, 0.4507, 0.9119], ["H", "1a", 0.6466, 0.069, 0.4441], ["H", "1a", 0.692, 0.5405, 0.4431], ["H", "1a", 0.7148, 0.9529, 0.8595], ["H", "1a", 0.7534, 0.6229, 0.0998], ["H", "1a", 0.7958, 0.7251, 0.6004], ["H", "1a", 0.8372, 0.2244, 0.3312], ["H", "1a", 0.8397, 0.5825, 0.8734], ["H", "1a", 0.9167, 0.0989, 0.61], ["H", "1a", 0.9396, 0.1832, 0.1111], ["H", "1a", 0.9998, 0.2459, 0.7638], ["O", "1a", 0.7783, 0.883, 0.9829], ["O", "1a", 0.9195, 0.9286, 0.2298], ["N", "1a", 0.8346, 0.5522, 0.2236], ["N", "1a", 0.8631, 0.2587, 0.9856], ["S", "1a", 0.2112, 0.5286, 0.9669], ["S", "1a", 0.4895, 0.2834, 0.2424]]}}, "measured": ["The calculation began from the structure of COD 1516764 (Guntreddi et al., Organic letters, 2014, doi:10.1021/ol501482g)."], "notes_on_the_results": {"notes": ["Its volume ends 8% smaller than in the measured structure from which it began. The calculation leaves out thermal and zero-point expansion.", "The crystal's relaxation began in space group P1 with 66 atoms in the primitive cell, and ended within 0.03 Å of the higher symmetry of space group P-1.", "The strongest bonds, judged by their lengths, form separate C₁₃H₁₇ONS groups, and the shortest contact between those is H–H at 2.22 Å. Between atoms other than H it is C–O at 3.19 Å.", "No moments survive from a start with parallel spins.", "The band gap is indirect, from the zone-boundary point k = (0, 0.5, −0.5) to a point near k = (0.54, −0.39, 0.37). The least direct gap lies at a point near k = (0.52, −0.39, 0.44). Here k is in the reciprocal axes of the conventional cell."]}, "run_times": {"relaxation_and_ground_state": ["The learned potential PET-MAD, first guess at the structure, which DFT may not use (66 atoms): 79 s on 4 vCPUs (AMD EPYC).", "r²SCAN+rVV10 single point, 2 runs (66 atoms, 18 k-points, spin-polarised): 21 to 22 s each on 16 vCPUs (AMD EPYC).", "r²SCAN+rVV10 relaxation, 6 runs (66 atoms): from 14 s (18 k-points, 2 steps) to 72 s (72 k-points, 2 steps) on 16 vCPUs, summing to 4.1 min.", "r²SCAN+rVV10 single point with band energies, 2 runs (66 atoms, 18 k-points): 22 s (bands at 39 k-points) and 52 s (bands at 111 k-points) on 16 vCPUs (AMD EPYC).", "Together these used 1.7 vCPU-hours."]}}